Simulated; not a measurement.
{"formula": "InGaAs2", "space_group": "P-4m2", "property": "Raman spectrum", "method": {"name": "harmonic modes at Γ, from force constants by displacements in r²SCAN+rVV10, and Born charges and Raman tensors by perturbation theory in r²SCAN, with Placzek's formula for a powder's areas at 532 nm and 300 K, off resonance", "program": "The DFT code, with our own scripts for the modes, their symmetries and their areas", "known_error": "In our tests on 40 insulators, half of 110 measured Raman lines were met within 1.4%, and nine in ten within 7%."}, "notes": ["Strongest means of largest area. Widths aren't calculated, and a narrow line may stand taller.", "Only a few kinds of bond are examined in naming a mode's motion, so it may also stretch others."], "caution": "Some of these results are doubtful; see the notes after them.", "structure": {"cell": {"a": 4.136, "c": 5.898}, "sites": [["In", "1a", 0, 0, 0], ["Ga", "1c", 0.5, 0.5, 0.5], ["As", "2g", 0, 0.5, 0.2702]], "relaxed_in": "r²SCAN+rVV10", "starting_structure": "a calculated one from the Materials Project"}, "values": {"lines_allowed_by_symmetry": 6, "strongest_line_cm-1": null, "strongest_line_percent_of_area": null, "strongest_line_efficiency_1e-9_per_cm_per_sr": null, "total_efficiency_1e-9_per_cm_per_sr": null, "lines": [{"frequency_cm-1": 63, "symmetry": "E", "area_percent_of_strongest": null, "kinetic_energy_and_motion": "As 37%, In 32%, Ga 31%"}, {"frequency_cm-1": 198, "symmetry": "B2", "area_percent_of_strongest": null, "kinetic_energy_and_motion": "In 61%, Ga 28%; stretches In–As"}, {"frequency_cm-1": 211, "symmetry": "A1", "area_percent_of_strongest": null, "kinetic_energy_and_motion": "As 100%"}, {"frequency_cm-1": 224, "symmetry": "E", "area_percent_of_strongest": null, "kinetic_energy_and_motion": "As 68%, In 32%; stretches In–As"}, {"frequency_cm-1": 243, "symmetry": "E", "area_percent_of_strongest": null, "kinetic_energy_and_motion": "As 51%, Ga 48%; stretches Ga–As"}, {"frequency_cm-1": 247, "symmetry": "B2", "area_percent_of_strongest": null, "kinetic_energy_and_motion": "Ga 51%, As 45%; stretches Ga–As"}], "optical_modes_by_where_symmetry_allows_them": {"Raman": "A1", "Raman and infrared": "2B2 + 3E"}, "mean_electronic_permittivity": 12.61}, "ground_state": {"method": "r²SCAN+rVV10", "program": "dft", "energy_above_hull_meV_per_atom": 23, "magnetic_order": "none"}, "notes_on_the_results": {"notes": ["In r²SCAN+rVV10 the least direct gap is only 0.35 eV, under our limit of 0.7 eV, below which a response of third order depends strongly on the gap, and may not be converged. So the lines' areas are unsettled, and nothing that rests on them counts as a value.", "By the unsettled areas, the line of largest area, at 243 cm⁻¹ and of symmetry E, has an efficiency of 8729 × 10⁻⁹ per cm and steradian, and 33% of the area of all the transverse lines. Together, they have 26569 × 10⁻⁹ per cm and steradian.", "The line at 247 cm⁻¹ is 69% as strong as the strongest, so the calculation's error could make them change places.", "With a least direct gap of only 0.35 eV in r²SCAN+rVV10, the Raman strengths are rough, and in our test a gap of 1.2 eV gave ZnO the wrong strongest line. They grow fast as a gap narrows, so any error in the gap shows in them, and a laser of 2.33 eV that is near the real gap, or above it, gives other strengths, by resonance.", "Polar modes are given at their transverse frequencies, with only the Raman area that is scattered within about 15 cm⁻¹ of those. Their longitudinal and oblique waves scatter at other frequencies, up to 265 cm⁻¹, and are left out of the lines, the total and the shares.", "A separate calculation of its harmonic spectrum, by frozen waves, found no imaginary mode at its own wavevectors.", "The remaining notes are on the crystal's structure and ground state.", "Another structure of this formula, one from Alexandria in space group I-42d, lies 15 meV per atom below the crystal.", "In r²SCAN+rVV10, a gap as narrow as this crystal's is often half the real one, or less."]}, "run_times": {"this_property": ["r²SCAN+rVV10 finite-difference Γ-point phonons with their ground state (4 atoms, 392 k-points): 33 s on 16 vCPUs (AMD EPYC).", "r²SCAN DFPT permittivity and Born charges with their ground state (4 atoms, 392 k-points, further k-points of its own for the field's response): 67 s on 4 vCPUs (AMD EPYC).", "r²SCAN DFPT Raman tensors and χ⁽²⁾ with their ground state (4 atoms, 144 k-points, 1,352-point k-mesh for the density and further k-points of its own for the field's response): 3.8 min on 16 vCPUs (AMD EPYC).", "Together these used 74 vCPU-minutes."]}}